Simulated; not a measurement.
{"formula": "InNbS2", "space_group": "P-6m2", "property": "band gap", "method": {"name": "HSE06, without phonons or spin–orbit coupling, but for the values that name the coupling", "program": "dft", "known_error": "In our tests HSE06 closed several narrow gaps, of up to 0.3 eV, and an optical one of 0.75 eV. A zero can also be false where the real crystal has a lower symmetry."}, "notes": ["The calculation keeps the crystal's symmetry, so it could miss a gap that needs orbitals or charges to order, or atoms to pair."], "values": {"band_gap_eV": 0.0, "band_gap_with_spin_orbit_eV": 0.0}, "structure": {"cell": {"a": 3.361, "c": 8.244}, "sites": [["In", "1a", 0, 0, 0], ["Nb", "1b", 0, 0, 0.5], ["S", "2h", "1/3", "2/3", 0.3106]], "relaxed_in": "r²SCAN", "starting_structure": "a calculated one from the Materials Project"}, "ground_state": {"method": "r²SCAN", "program": "dft", "energy_above_hull_meV_per_atom": 38, "band_gap_eV": 0.0, "magnetic_order": "none"}, "notes_on_the_results": {"notes": ["When HSE06 is made self-consistent with spin–orbit coupling, there is still no gap.", "The remaining notes are on the crystal's structure and ground state.", "The crystal lies 38 meV per atom above another structure of this formula, one from the Materials Project in space group P-6m2 too but with its atoms arranged differently."]}, "run_times": {"this_property": ["HSE06 single point with band energies (4 atoms, 256 k-points, bands at 4 k-points): 35 s on 16 vCPUs (AMD EPYC).", "HSE06 single point (4 atoms, 256 k-points): 16 s on 16 vCPUs (AMD EPYC).", "r²SCAN+SOC single point with band energies (4 atoms, 400 k-points, with a search for the band edges over many further k-points): 8 s on 16 vCPUs (AMD EPYC).", "HSE06+SOC single point with band energies (4 atoms, 256 k-points, bands at 2 k-points): 68 s on 16 vCPUs (AMD EPYC).", "Together these used 34 vCPU-minutes."]}}